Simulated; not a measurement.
{"formula": "Li2MgBr4", "space_group": "Cmmm", "property": "point defect", "of": {"defect": "Mg on Li's site"}, "method": {"name": "r²SCAN supercell at one k-point, searched from several starting structures in PBEsol, corrected for its size, and set against HSE06's band edges", "program": "VASP 6.6.1, with our DFT code for the band edges and the permittivity, and pydefect 0.10.1 for the correction"}, "notes": ["Charges from +1 to −3 were calculated, in a supercell of 56 atoms whose images lie 11.0 Å apart. There, at one mean-value k-point, away from Γ, VASP relaxed 19 defect structures with PBEsol, and then, with r²SCAN, the best at each charge that the defect held. A relaxation stops, often at its first step in the second functional, once it is predicted to gain under 4 meV more in the first or 8 meV in the second, and that gain is counted. One that runs out of steps may have up to 50 meV left. The size correction (after Kumagai and Oba) uses a static permittivity of 9.3 to 10.4 by axis.", "Aligned by the mean electrostatic potential, HSE06's valence-band top lies 0.47 eV below r²SCAN's, and its conduction-band bottom 0.06 eV below r²SCAN's, whose gap is 5.39 eV with the supercell's settings. Unless it is said below, a deep level stays put while those edges move, so its depth changes by that edge's shift.", "The remaining notes are on the crystal's structure and ground state.", "The gap of a halide in r²SCAN is typically 25 to 35% too narrow, by our tests."], "caution": "Some of these results are doubtful; see the notes after them.", "values": {"host_band_gap_eV": 5.8, "stable_charges": [1, 0], "further_charges_may_be_stable": true, "transition_levels": [{"charges": "+1/0", "above_valence_band_eV": null, "below_conduction_band_eV": null}], "formation_energy_with_fermi_level_at_valence_band_top_eV": {"+1": -3.53, "0": null, "-1": 7.59, "-2": 13.71, "-3": 19.57}, "formation_energy_with_fermi_level_in_mid_gap_eV": -0.62, "growth_for_these_energies": {"favours_the_defect": "most", "chemical_potentials_from_elements_at_0_K_eV": {"Mg": 0.0, "Li": -0.91}, "in_equilibrium_with": ["elemental Mg", "solid LiBr from the Materials Project", "solid MgBr₂ from the Materials Project"]}, "opposite_growth": {"chemical_potentials_from_elements_at_0_K_eV": {"Mg": -2.99, "Li": -2.4}, "in_equilibrium_with": ["Br₂ gas at 1000 K and 1 bar", "solid LiBr from the Materials Project", "solid MgBr₂ from the Materials Project"], "adds_to_formation_energy_eV": 1.49}, "unpaired_electrons": {"+1": 0, "0": 1}}, "structure": {"cell": {"a": 7.791, "b": 11.025, "c": 3.864}, "sites": [["Li", "4e", 0.25, 0.25, 0], ["Mg", "2c", 0.5, 0, 0.5], ["Br", "4g", 0.2615, 0, 0], ["Br", "4j", 0, 0.2579, 0.5]], "relaxed_in": "r²SCAN", "starting_structure": "a calculated one from the Materials Project"}, "ground_state": {"method": "r²SCAN", "program": "our DFT code", "energy_above_hull_meV_per_atom": 2, "magnetic_order": "none"}, "notes_on_the_results": {"notes": ["It isn't known whether the defect can turn negative.", "At a charge of +1, it has 6 Br at 2.68 Å, where Li had 6 Br at 2.75 Å. At a charge of 0 the defect has the localised electron. 42% of its orbital is on one Mg, with 46% in all on six Br nearby. The Mg's 6 bonds to Br, of 2.68 Å, lengthen by 0.21 Å.", "At a charge of −1 it or the atoms near it can rearrange, but the best such structure that was found misses being stable by 0.45 eV where it comes nearest: it has 1 Mg at 2.84 Å, 6 Br at 2.89 to 3.32 Å and 1 Li at 3.23 Å, where Li had 6 Br at 2.75 Å, and lies 0.6 Å off the site, and 2 Br atoms have moved 0.7 to 0.8 Å away from the defect's site.", "These energies put the crystal 2 meV per atom above its competing phases of other formulas, which is within the functional's error, so it is taken as level with them, which narrows the chemical potentials' range or fixes them.", "The following capture's numbers are only for information, and aren't settled, since the energy of one of its two charges isn't. At a charge of 0 the defect can capture a hole from the valence-band top, which frees 4.86 eV. The atoms then move, by 5.4 amu^½ Å in mass-weighted distance, and give 1.19 eV to phonons, so the emission peaks at 3.68 eV. Of that relaxation, 0.39 eV is the correction for the cell's size, mostly for the ions' polarisation beyond it. The motion and its forces are only those within the cell. By the forces that set off that motion, the phonons' mean energy is 19 meV, and so the Huang–Rhys factor is 63. That makes the band 0.35 eV wide at half its height in the cold, and 0.60 eV at 300 K. The two states' parabolas cross 2.8 eV up, which is the classical barrier to capture without light. Any error in HSE06's gap passes into these energies.", "At a charge of 0 the electron is loosely trapped. In our tests such ones came out up to 1.1 eV deeper than in HSE06, so that charge's energy and levels aren't settled.", "These numbers aren't settled, and are only for information. With the Fermi level at the valence-band top, the formation energy came out at 1.33 eV at a charge of 0. A localised carrier's energy is from an orbital of the distorted cell without it, and moves with its band edge from r²SCAN to HSE06. Counted from the valence-band top, the runs put the level (+1/0) at 4.86 eV.", "Br₂ is taken as no richer than at 1000 K and 1 bar, and all else is at 0 K. With the Fermi level less than 3.53 eV above the valence-band top its energy is below zero, so it would form until it had pushed the Fermi level back.", "Only the nearest neighbours are listed, so longer bonds may be left out. HSE06 often makes so wide a gap too narrow, by a few tenths of an eV or, in the widest, by over 2 eV, so levels may lie further from one edge or both than is given, and one just inside the true gap may be missed. The edges' error also passes into the formation energies of charged states, and of those with a shallow or localised carrier.", "The remaining notes are on the crystal's structure and ground state.", "Learned potentials relaxed some other structures of this formula and put them higher, and DFT didn't calculate them, so one may still be lower."], "on_the_method": {"known_error": "This sort of defect wasn't checked systematically, but donors' levels deeper than 0.1 eV were 0.4 eV from measured ones on average, and anion vacancies' 0.6 eV; formation energies were 0.5 eV off for Schottky and Frenkel pairs, nearly all in halides, and a like calculation of neutral oxygen vacancies was 0.8 eV off."}}, "run_times": {"this_property": ["Our DFT code, r²SCAN single point (7 atoms, 54 k-points): 5 s on 4 vCPUs (Intel Xeon).", "Our DFT code, HSE06 single point with band energies (7 atoms, 45 k-points, bands at 1 k-point): 10 s on 16 vCPUs (Intel Xeon).", "Our DFT code, r²SCAN single point with band energies (7 atoms, 128 k-points, bands at 4 k-points): 6 s on 4 vCPUs (Intel Xeon).", "Our DFT code, r²SCAN DFPT Γ-point phonons, permittivity and Born charges with their ground state (7 atoms, 54 k-points, further k-points of its own for the field's response): 15 s on 16 vCPUs (AMD EPYC).", "pydefect, finite-size charge corrections, 26 runs: 2 to 5 s each on 4 vCPUs (AMD EPYC), summing to 67 s.", "Its runs, timed or not, include those on the perfect crystal, and any on an element, but not those behind its hull of competing phases."]}}